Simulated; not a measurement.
{"formula": "Ba3SnP3", "space_group": "P2_1/c", "property": "point defect", "of": {"defect": "Se on P's site", "site": ["P", "4e", 0.2574, 0.6972, 0.8749]}, "method": {"name": "r²SCAN+rVV10 supercell at one k-point, searched from several starting structures in PBEsol, corrected for its size, and set against HSE06's band edges", "program": "VASP 6.6.1, with our DFT code for the band edges and the permittivity, and pydefect 0.10.1 for the correction"}, "notes": ["Only the nearest neighbours are listed, so longer bonds may be left out."], "caution": "The crystal's structure or ground state is in some doubt; see the notes after the results.", "values": {"host_band_gap_eV": 1.38, "stable_charges": [1, -1], "transition_levels": [{"charges": "+1/-1", "above_valence_band_eV": 0.95, "below_conduction_band_eV": 0.42}], "formation_energy_with_fermi_level_at_valence_band_top_eV": {"+1": 0.46, "-1": 2.37}, "formation_energy_with_fermi_level_in_mid_gap_eV": 1.15, "growth_for_these_energies": {"favours_the_defect": "most", "chemical_potentials_from_elements_at_0_K_eV": {"Se": -2.94, "P": -0.7}, "in_equilibrium_with": ["solid BaSn₂ from the Materials Project", "solid BaSe from the Materials Project", "solid Ba₃Sn₂P₄ from the Materials Project"]}}, "structure": {"cell": {"a": 8.819, "b": 12.697, "c": 8.625, "beta": 114.23}, "sites": [["Ba", "4e", 0.0001, 0.1648, 0.0088], ["Ba", "4e", 0.2321, 0.5696, 0.2016], ["Ba", "4e", 0.4396, 0.2053, 0.821], ["Sn", "4e", 0.3354, 0.5062, 0.8616], ["P", "4e", 0.1664, 0.1322, 0.433], ["P", "4e", 0.2574, 0.6972, 0.8749], ["P", "4e", 0.3407, 0.0314, 0.0806]], "relaxed_in": "r²SCAN+rVV10", "starting_structure": "a calculated one from the Materials Project"}, "ground_state": {"method": "r²SCAN+rVV10", "program": "our DFT code", "energy_above_hull_meV_per_atom": 0, "magnetic_order": "none"}, "notes_on_the_results": {"notes": ["Charges from +1 to −1 were calculated, in a supercell of 56 atoms whose images lie 9.5 Å apart. There, at one mean-value k-point, away from Γ, VASP relaxed twelve defect structures with PBEsol, and then, with r²SCAN+rVV10, the best at each charge that the defect held. A relaxation stops, often at its first step in the second functional, once it is predicted to gain under 4 meV more in the first or 8 meV in the second, and that gain is counted. One that runs out of steps may have up to 50 meV left. The size correction (after Kumagai and Oba) uses a static permittivity of 21 to 28 by axis. Of three sites it is on the one that is lowest at a charge of +1, by 0.02 and 0.17 eV in PBEsol. Its other charges were started only there, and on another site its levels may differ.", "Aligned by the mean electrostatic potential, HSE06's valence-band top lies 0.21 eV below r²SCAN+rVV10's, and its conduction-band bottom 0.17 eV above r²SCAN+rVV10's, whose gap is 1.00 eV with the supercell's settings. These values leave out spin–orbit coupling, which hardly changes the ground state's gap. Unless it is said below, a deep level stays put while those edges move, so its depth changes by that edge's shift.", "The level (+1/−1) takes more than one electron at once (negative U), and there the charge 0 lies 0.10 eV higher with its electron self-trapped (and its self-interaction taken out).", "At a charge of +1, it has 1 Sn at 2.74 Å and 2 Ba at 3.18 to 3.22 Å, where P had 1 Sn at 2.54 Å and 2 Ba at 3.13 to 3.18 Å. At a charge of −1, it has 6 Ba at 3.03 to 3.52 Å and 1 Sn at 3.15 Å, where P had 1 Sn at 2.54 Å and 5 Ba at 3.13 to 3.34 Å, and lies 0.6 Å off the site.", "The following capture's numbers are only for information, and aren't settled, since one of its two states is never stable. At a charge of 0 the defect can capture a hole from the valence-band top, which frees 1.06 eV. The atoms then move, by 5.2 amu^½ Å in mass-weighted distance, and give 0.50 eV to phonons, so the emission peaks at 0.56 eV. Of that relaxation, 0.09 eV is the correction for the cell's size, mostly for the ions' polarisation beyond it. The motion and its forces are only those within the cell. By the forces that set off that motion, the phonons' mean energy is 20 meV, and so the Huang–Rhys factor is 25. That makes the band 0.23 eV wide at half its height in the cold, and 0.39 eV at 300 K. The two states' parabolas cross 0.16 eV up, which is the classical barrier to capture without light. Any error in HSE06's gap passes into these energies. This capture is at the level (+1/0), 1.06 eV above the valence-band top and 0.32 eV below the conduction-band bottom. That isn't among the levels above, since the state at a charge of 0 misses being stable by 0.10 eV where it comes nearest. In that state the electron traps itself. 28% of its orbital is on one Sn, with 13% on one Se, 10% on one P and 6% on another Sn nearby. The first Sn's 2 bonds to P, of 2.46 to 2.49 Å, lengthen by 0.04 Å, its bond to Se, of 2.74 Å, lengthens by 0.24 Å, and its bond to Sn, of 2.88 Å, lengthens by 0.08 Å. The Sn moves 0.18 Å relative to those neighbours.", "With the Fermi level at the valence-band top, the formation energy is 1.51 eV at a charge of 0. By these runs that charge is never stable.", "The remaining notes are on the crystal's structure and ground state.", "At its size, the gap in r²SCAN+rVV10 is typically 20 to 40% too narrow, by our tests, and can be under half the real one."], "on_the_method": {"known_error": "Twenty donors' levels were 0.15 eV from measured ones on average, but the seven deeper than 0.1 eV were 0.4 off and the worst 1.4; formation energies were 0.5 eV off for Schottky and Frenkel pairs, nearly all in halides, and a like calculation of neutral oxygen vacancies was 0.8 eV off."}}, "run_times": {"this_property": ["Our DFT code, r²SCAN single point (28 atoms, 12 k-points): 24 s on 4 vCPUs (AMD EPYC).", "Our DFT code, r²SCAN single point (28 atoms, 48 k-points): 22 s on 16 vCPUs (AMD EPYC).", "Our DFT code, r²SCAN single point with band energies, 3 runs (28 atoms, 12 k-points): from 11 s (bands at 10 k-points) to 31 s (bands at 49 k-points) on 16 vCPUs (AMD EPYC), summing to 57 s.", "Our DFT code, HSE06 single point with band energies (28 atoms, 10 k-points, bands at 6 k-points): 6.3 min on 32 vCPUs (AMD EPYC).", "Our DFT code, r²SCAN single point with band energies (28 atoms, 24 k-points, bands at 4 k-points): 14 s on 16 vCPUs (AMD EPYC).", "Our DFT code, r²SCAN DFPT Γ-point phonons, permittivity and Born charges with their ground state (28 atoms, 32 k-points, further k-points of its own for the field's response): 6.4 min on 16 vCPUs (AMD EPYC).", "pydefect, finite-size charge corrections, 26 runs: 2 to 4 s each on 4 vCPUs (AMD EPYC), summing to 70 s.", "Its runs, timed or not, include those on the perfect crystal, and any on an element, but not those behind its hull of competing phases."]}}